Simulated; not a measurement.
{"formula": "Dy3ReO7", "space_group": "C222_1", "property": "magnetic ground state among collinear orders", "method": {"name": "r²SCAN", "program": "our DFT code", "known_error": "On insulators without a U in our tests, it told rightly whether a magnet has a net moment or is an antiferromagnet in 124 of 135, missed measured ordered moments by 0.4 μB on average, and gave an order to 9 of 22 that really have none. Its competing phases and elements may have used one too. Put on one zero, their energies agreed within 0.13 meV per atom in nine of ten, but about one magnetic run in fifty ended in another state."}, "notes": ["The moments are spins alone, and a site's is that within a sphere whose radius is about 0.4 of its atom's shortest bond. That holds only a third to three quarters of a 4d or 5d ion's spin.", "A label such as O4 counts that element's sites, in the structure's order.", "Dy is calculated as trivalent, with its 4f electrons held in the core, so their moment and levels are left out. Its PAW file is pslibrary's, regenerated with an added f projector that was set by agreement with VASP."], "caution": "Some of these results are doubtful; see the notes after them.", "values": {"magnetic_order_without_4f_moments": "antiferromagnetic", "kind_of_order_is_decided_in_this_method": true, "net_moment_without_4f_moments_μB_per_formula_unit": 0.0, "site_moments_without_4f_moments_μB": {"Re": [0.83, -0.83], "O4": [0.05, -0.05], "O5": [0.04, -0.04]}, "list_of_orders": [{"order": "the ground state's order (spins opposed in all of the Re–Re pairs at 3.69 Å, none at 6.43 Å, none at 7.38 Å and all at 7.40 Å)", "energy_meV_per_magnetic_atom": -34}, {"order": "spins opposed in all of the Re–Re pairs at 3.69 Å, half at 6.43 Å, none at 7.38 Å and half at 7.40 Å", "energy_meV_per_magnetic_atom": -32}, {"order": "spins opposed in all of the Re–Re pairs at 3.69 Å, all at 6.43 Å, none at 7.38 Å and none at 7.40 Å", "energy_meV_per_magnetic_atom": -30}, {"order": "spins opposed in half of the Re–Re pairs at 3.69 Å, none at 6.43 Å, all at 7.38 Å and half at 7.40 Å", "energy_meV_per_magnetic_atom": -19.3}, {"order": "parallel spins", "energy_meV_per_magnetic_atom": 0}]}, "structure": {"cell": {"a": 7.481, "b": 10.454, "c": 7.38}, "sites": [["Dy", "4a", 0.0397, 0, 0], ["Dy", "8c", 0.2316, 0.2681, 0.7576], ["Re", "4a", 0.5021, 0, 0], ["O", "4b", 0, 0.1302, 0.25], ["O", "4b", 0, 0.574, 0.25], ["O", "4b", 0, 0.8635, 0.25], ["O", "8c", 0.174, 0.3703, 0.0391], ["O", "8c", 0.2034, 0.378, 0.4764]], "relaxed_in": "r²SCAN", "starting_structure": "a calculated one from the Materials Project"}, "ground_state": {"method": "r²SCAN", "program": "our DFT code", "energy_above_hull_meV_per_atom": 25}, "notes_on_the_results": {"notes": ["By their coarse meshes of k-points, the list's energies can be several meV off.", "Learned potentials relaxed some other structures of this formula and put them higher, and DFT didn't calculate them, so one may still be lower.", "Spins are opposed in all of the Re–Re pairs at 3.69 Å. The spins form alternating (001) layers, 3.7 Å apart.", "This is the lowest state found from 12 collinear starts. The list's distances and energies, per Re, are from rougher runs with fewer k-points, on the structure relaxed from parallel spins. With the two compared states relaxed and with the full k-points, this state lies 39 meV per Re below parallel spins. The list leaves out further states, from −18.2 up. In the list, the state at 0 is a metal.", "A further run with spin–orbit coupling gave no result, since in it the electrons did not reach self-consistency.", "Without a U, the gap in r²SCAN of a compound with moments on an open d shell can be several times too narrow.", "The ground state leaves out spin–orbit coupling, which is strong on Re, and can change or remove the moments, and with them the order and any gap."]}}